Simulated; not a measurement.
{"formula": "RbMgAuS2", "space_group": "Cmme", "property": "band gap", "method": {"name": "HSE06, without phonons or spin–orbit coupling, but for the values that name the coupling", "program": "dft", "known_error": "In our tests on 150 semiconductors to which it gave 1 to 4 eV, HSE06 missed the measured gap by 0.3 eV on average, and was up to about 1 eV too narrow in ionic ones."}, "notes": ["The change that spin–orbit coupling makes to the gap is from HSE06 made self-consistent with it.", "In our tests on 16 gaps under 4 eV, HSE06 with the coupling was 0.2 eV narrower than measured on average, and it can be 1 eV narrower in an ionic crystal.", "Coordinates of k are in the reciprocal axes of the conventional cell."], "structure": {"cell": {"a": 6.29, "b": 13.728, "c": 5.797}, "sites": [["Rb", "4g", 0, 0.25, 0.2798], ["Mg", "4a", 0.25, 0, 0], ["Au", "4d", 0, 0, 0.5], ["S", "8m", 0, 0.1116, 0.8014]], "relaxed_in": "r²SCAN+rVV10", "starting_structure": "a calculated one, made by putting other elements into a structure from the Materials Project or the Crystallography Open Database and relaxing it with the learned potential PET-OMat"}, "values": {"band_gap_eV": 2.95, "gap_type": "direct", "valence_top_at": "zone-boundary point k = (0, 1, 0)", "conduction_bottom_at": "zone-boundary point k = (0, 1, 0)", "least_direct_gap_eV": 2.95, "band_gap_with_spin_orbit_eV": 2.76, "gap_type_with_spin_orbit": "indirect, but nearly direct", "least_direct_gap_with_spin_orbit_eV": 2.77}, "ground_state": {"method": "r²SCAN+rVV10", "program": "dft", "energy_above_hull_meV_per_atom": 15, "band_gap_eV": 2.45, "band_gap_with_spin_orbit_eV": 2.23, "magnetic_order": "none"}, "notes_on_the_results": {"notes": ["The valence bands are as high at Γ, to within 0.01 eV."]}, "run_times": {"this_property": ["HSE06 single point with band energies, 2 runs (10 atoms): 12 s (36 k-points, bands at 4 k-points) and 15 s (3×3×3 k-mesh, bands at 1 k-point) on 16 vCPUs (Intel Xeon).", "HSE06+SOC single point with band energies (10 atoms, 3×3×3 k-mesh, bands at 1 k-point): 83 s on 16 vCPUs (Intel Xeon).", "Together these used 29 vCPU-minutes."]}}